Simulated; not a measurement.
{"formula": "Sc4Fe2In5", "space_group": "P2/m", "property": "electric field gradients and quadrupole couplings", "method": {"name": "r²SCAN", "program": "dft", "known_error": "In our tests on 74 crystals, none a known magnet or with a U, 83 quadrupole couplings lay typically 10% from the measured ones, but small ones can be far off, and in four salts with nearly degenerate d orbitals Fe's Mössbauer splittings were mostly 1.6 to 3 times too large."}, "notes": ["The gradients are for atoms at rest. Vzz is the tensor's principal value of largest size. A coupling is the size of eQVzz/h, for the isotope's tabulated quadrupole moment Q (Stone, IAEA, INDC(NDS)-0833, 2021). A site's number counts its element's sites in the structure's order.", "Spin–orbit coupling is left out, which can move the gradients at and beside In. In our tests it moved some heavy elements' by next to nothing, and Bi's in Bi₂Se₃ by over half.", "The gradients are those of the magnetic state, whose order, uneven filling of the orbitals or slight distortion can give a site a gradient or an asymmetry that the structure's symmetry forbids. Where it makes a site's atoms differ, the largest is given. An NQR line leaves out the hyperfine field of that order, which would split it.", "The remaining notes are on the crystal's structure and ground state.", "r²SCAN puts the magnetic metals Cr, Fe and Co too low in energy beside many of their compounds, so one that has been made can seem unstable, most of all where that element is among its competing phases.", "r²SCAN can give a metal moments that are too large, or that the real one lacks, and can choose the wrong order."], "caution": "Some of these results are doubtful; see the notes after them.", "values": {"sites": {"Sc1": {"Vzz_1e21_V_per_m2": 2.31, "asymmetry": 0.74, "isotope": "45Sc", "quadrupole_coupling_size_MHz": 12.3, "highest_NQR_line_MHz": 2.48}, "Sc2": {"Vzz_1e21_V_per_m2": 1.99, "asymmetry": 0.38, "isotope": "45Sc", "quadrupole_coupling_size_MHz": 10.6, "highest_NQR_line_MHz": 2.24}, "Fe": {"Vzz_1e21_V_per_m2": 2.57, "asymmetry": 0.55}, "In1": {"Vzz_1e21_V_per_m2": -14.1, "asymmetry": 0.23, "Vzz_axis": "at 59° to its shortest bond (to In)", "isotope": "115In", "quadrupole_coupling_size_MHz": 264, "highest_NQR_line_MHz": 43.8}, "In2": {"Vzz_1e21_V_per_m2": -12.1, "asymmetry": 0.12, "Vzz_axis": "at 15° to its shortest bond (to Fe)", "isotope": "115In", "quadrupole_coupling_size_MHz": 226, "highest_NQR_line_MHz": 37.6}, "In3": {"Vzz_1e21_V_per_m2": -11.2, "asymmetry": 0.09, "Vzz_axis": "towards a neighbouring Fe", "isotope": "115In", "quadrupole_coupling_size_MHz": 210, "highest_NQR_line_MHz": 34.9}}}, "structure": {"cell": {"a": 7.489, "b": 3.344, "c": 9.193, "beta": 95.83}, "sites": [["Sc", "2m", 0.2814, 0, 0.5641], ["Sc", "2m", 0.3196, 0, 0.1567], ["Fe", "2n", 0.4342, 0.5, 0.3805], ["In", "1b", 0, 0.5, 0], ["In", "2n", 0.0506, 0.5, 0.3297], ["In", "2n", 0.3416, 0.5, 0.8555]], "relaxed_in": "r²SCAN", "starting_structure": "a calculated one from the Open Quantum Materials Database"}, "ground_state": {"method": "r²SCAN", "program": "dft", "energy_above_hull_meV_per_atom": 90, "magnetic_order": "ferromagnetic"}, "notes_on_the_results": {"notes": ["By Löwdin's projections, In1's p orbital along the axis of Vzz holds 0.90 electrons, and the two across it 0.66 each on average; In2's p orbital along the axis of Vzz holds 0.94 electrons, and the two across it 0.73 each on average; In3's p orbital along the axis of Vzz holds 0.92 electrons, and the two across it 0.73 each on average. These counts move charge from anions to cations, so they compare only between sites with like neighbours, and to about 0.03 electron. In our tests such counts followed large changes of a gradient, but not always those of about 10%.", "At Sc1, Sc2 and Fe, a coarser mesh of k-points may change the gradient by up to a quarter, or by 0.04 × 10²¹ V/m² where it is small."]}, "run_times": {"this_property": ["r²SCAN single point with electric field gradients, 2 runs (11 atoms, spin-polarised): 58 s (400 k-points) and 84 s (780 k-points) on 16 vCPUs (AMD EPYC).", "r²SCAN single point (11 atoms, 432 k-points, spin-polarised): 1.8 min on 16 vCPUs (AMD EPYC).", "Together these used 67 vCPU-minutes."]}}